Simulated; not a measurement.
{"material": "amorphous Pr₀.₇Zr₀.₃O₁N₀.₄₃ on GaN", "family": "amorphous insulators on GaN and silicon carbide", "design": {"channel": "GaN", "host": "Pr", "guest": "Zr", "share": 0.3, "nitrogen": 0.3}, "what": "one cell of amorphous Pr₀.₇Zr₀.₃O₁N₀.₄₃", "formula": "Pr28Zr12N18O39", "method": "Quenched from the melt with the learned potential PET-MAD, which also gave the vibrations, and relaxed with its cell in r²SCAN (our DFT code). The gap with vibrations is from one snapshot, so its difference from the gap at rest is noisy. A gap is at Γ. It passes over one filled level for every 20 anions, and up to as many empty ones that are spread over fewer than ten atoms. The optical permittivity is from r²SCAN in VASP.", "check_against_measurements": {"summary": "Barriers for holes were compared with 18 photoemission values from three groups, mostly of simple oxides on GaN. A change of insulator within one group's values was 0.63 eV off, against 1.03 eV for predicting no change, but among the metal oxides alone it was hardly better than predicting no change. Barriers for electrons failed the same check (1.6 eV off, no better than no change), and oxynitrides, the interface's own dipole and the other properties are unchecked.", "properties": {"barrier for holes": {"bar": "missed, with an error in a change of 0.63 eV, where 0.5 was allowed and predicting no change gives 1.03", "least_change_taken_as_resolved": "0.65 eV"}}, "failed": {"barrier for electrons": "an error in a change of 1.63 eV, against a bar of 0.50 and 1.60 for predicting no change"}}, "known_limit": "Against 12 measured cases on GaN and SiC, ten of this method's conduction edges were within about 0.8 eV, as often high as low. MgO's was about 3 eV too low, and that of an oxide of Al and Ti 1.5 eV too high. So a change in the barrier for electrons between insulators was no better than predicting none. Where our DFT code holds a lanthanide's 4f shell in the core, it uses pslibrary's PAW files with an added f projector. That projector was set by agreement with VASP, so a repeat in VASP isn't wholly independent.", "caveats": ["The learned potential treated Pr as La. DFT has Pr with its 4f shell in the core, so the edges leave out any 4f levels.", "By our own rule, a cell is partly crystallised if its cations' strongest Bragg peak is over half a perfect crystal's. Glassy ones have 0.15 to 0.4 of it, and some lie between.", "The hybrid's gaps of these glasses can miss those of real films by about 2 eV either way. Silica's is 9.9 eV against a measured 8.9 (Afanas'ev and Stesmans, 2000), and MgO's barriers on GaN are 2.3 eV for holes and 0.1 for electrons, against a measured 1.2 and 2.8 (Supardan and colleagues, 2019)."], "quench_ps": 13.8, "partly_crystallised": false, "density_g_cm3": 6.059, "optical_permittivity_zz": 5.186, "gap_ev": {"r2scan": 2.695, "hse06": 3.41, "dielectric_dependent_pbe0": 3.721, "dielectric_dependent_pbe0_with_vibrations": 3.395}, "cations": {"Pr": {"anions_around": 6.071, "median_bond_angstrom": 2.457}, "Zr": {"anions_around": 5.667, "median_bond_angstrom": 2.152}}, "largest_force_left_ev_angstrom": 0.049, "structure_from_learned_potential": {"lattice_angstrom": [[11.806, 0.0, 0.0], [0.0, 11.806, 0.0], [0.0, 0.0, 11.806]], "sites_fractional": [["Pr", 0.6576, 0.6898, 0.3121], ["O", 0.6579, 0.9738, 0.1498], ["N", 0.6346, 0.6674, 0.1077], ["Zr", 0.6823, 0.2241, 0.354], ["Pr", 0.3696, 0.6192, 0.8976], ["Pr", 0.3775, 0.4207, 0.6806], ["Zr", 0.6278, 0.6643, 0.7597], ["Pr", 0.8544, 0.9689, 0.2183], ["O", 0.1716, 0.8177, 0.6261], ["N", 0.7677, 0.3207, 0.4681], ["N", 0.8179, 0.7882, 0.3889], ["Pr", 0.1704, 0.9305, 0.3931], ["N", 0.7535, 0.3309, 0.2263], ["Zr", 0.2048, 0.1485, 0.6055], ["N", 0.144, 0.0737, 0.7523], ["Pr", 0.3537, 0.9307, 0.8517], ["Pr", 0.8036, 0.1086, 0.7834], ["O", 0.2308, 0.1502, 0.0451], ["Pr", 0.3252, 0.3237, 0.0385], ["Zr", 0.1409, 0.6633, 0.7209], ["N", 0.5603, 0.3285, 0.6605], ["O", 0.0239, 0.871, 0.2856], ["Zr", 0.8345, 0.837, 0.7867], ["N", 0.4936, 0.7704, 0.8209], ["Zr", 0.9648, 0.7009, 0.2669], ["Pr", 0.8567, 0.2946, 0.0415], ["O", 0.9734, 0.5746, 0.3999], ["O", 0.9566, 0.5888, 0.9745], ["Pr", 0.1275, 0.4518, 0.4763], ["Pr", 0.0902, 0.2284, 0.2114], ["Pr", 0.5572, 0.1092, 0.0125], ["O", 0.9593, 0.7153, 0.7206], ["Zr", 0.0506, 0.9388, 0.6861], ["O", 0.1884, 0.9319, 0.0109], ["Pr", 0.3653, 0.2136, 0.3536], ["Pr", 0.1072, 0.3326, 0.7829], ["O", 0.2031, 0.0846, 0.278], ["Pr", 0.6107, 0.8313, 0.992], ["O", 0.9904, 0.3302, 0.3628], ["N", 0.8796, 0.9545, 0.6475], ["Pr", 0.8939, 0.526, 0.7989], ["O", 0.8793, 0.7715, 0.1207], ["O", 0.527, 0.349, 0.3357], ["O", 0.3265, 0.5391, 0.077], ["O", 0.5201, 0.5261, 0.812], ["Zr", 0.7921, 0.6255, 0.05], ["Pr", 0.5171, 0.9625, 0.289], ["O", 0.2629, 0.4207, 0.8732], ["O", 0.2532, 0.333, 0.223], ["N", 0.7317, 0.5195, 0.6844], ["O", 0.7477, 0.4602, 0.9934], ["O", 0.3089, 0.6181, 0.6895], ["Pr", 0.0738, 0.0807, 0.9449], ["O", 0.479, 0.0742, 0.8261], ["Pr", 0.725, 0.936, 0.5155], ["Pr", 0.6334, 0.372, 0.8451], ["N", 0.1102, 0.6601, 0.1815], ["N", 0.4291, 0.9399, 0.0303], ["O", 0.0612, 0.3245, 0.0318], ["O", 0.7168, 0.2023, 0.9359], ["N", 0.749, 0.6973, 0.8782], ["O", 0.7158, 0.7736, 0.6517], ["O", 0.8402, 0.5665, 0.2149], ["O", 0.7304, 0.9497, 0.8708], ["O", 0.5068, 0.5483, 0.5407], ["Pr", 0.3917, 0.7281, 0.5516], ["O", 0.7315, 0.5437, 0.4269], ["Pr", 0.1245, 0.5168, 0.0438], ["Pr", 0.9188, 0.1812, 0.5041], ["O", 0.4848, 0.5712, 0.2694], ["Pr", 0.86, 0.6671, 0.5393], ["N", 0.3126, 0.3677, 0.4807], ["Pr", 0.5004, 0.1415, 0.6358], ["O", 0.078, 0.0411, 0.5265], ["O", 0.5423, 0.8206, 0.4267], ["O", 0.4312, 0.122, 0.1797], ["Pr", 0.0509, 0.7854, 0.9987], ["O", 0.323, 0.0686, 0.5088], ["O", 0.0873, 0.2748, 0.5854], ["Zr", 0.419, 0.4858, 0.4058], ["O", 0.5484, 0.1147, 0.4103], ["O", 0.3147, 0.2378, 0.7017], ["N", 0.1765, 0.6786, 0.8862], ["Zr", 0.2979, 0.0068, 0.126], ["N", 0.9817, 0.9183, 0.8567], ["N", 0.3023, 0.6225, 0.4159], ["Pr", 0.3141, 0.6807, 0.2228], ["N", 0.0729, 0.503, 0.6806], ["N", 0.7998, 0.0908, 0.373], ["Pr", 0.5908, 0.446, 0.1558], ["O", 0.9125, 0.3046, 0.8254], ["O", 0.9479, 0.1129, 0.1055], ["Zr", 0.6563, 0.4353, 0.5581], ["O", 0.6919, 0.1011, 0.6339], ["O", 0.5183, 0.3207, 0.0134], ["Zr", 0.8464, 0.4336, 0.3399], ["O", 0.3262, 0.887, 0.2607]]}, "structure_after_r2scan": {"lattice_angstrom": [[11.906, -0.352, -0.015], [-0.352, 11.732, 0.105], [-0.015, 0.105, 11.619]], "sites_fractional": [["Pr", 0.6406, 0.6815, 0.3205], ["O", 0.6706, 0.9702, 0.1443], ["N", 0.6524, 0.6603, 0.1196], ["Zr", 0.6863, 0.2172, 0.3615], ["Pr", 0.3619, 0.6114, 0.8784], ["Pr", 0.3811, 0.4109, 0.6747], ["Zr", 0.6255, 0.6624, 0.7604], ["Pr", 0.8565, 0.9562, 0.2389], ["O", 0.1585, 0.8403, 0.6156], ["N", 0.7712, 0.322, 0.4719], ["N", 0.7871, 0.81, 0.3864], ["Pr", 0.1789, 0.9295, 0.4188], ["N", 0.7533, 0.3249, 0.2279], ["Zr", 0.2085, 0.1851, 0.5896], ["N", 0.0917, 0.1267, 0.7514], ["Pr", 0.3617, 0.9064, 0.8731], ["Pr", 0.8114, 0.1141, 0.7937], ["O", 0.2401, 0.156, 0.0609], ["Pr", 0.3285, 0.3347, 0.0337], ["Zr", 0.1357, 0.6811, 0.7089], ["N", 0.5549, 0.3228, 0.6572], ["O", 0.0285, 0.8546, 0.3138], ["Zr", 0.833, 0.8432, 0.7841], ["N", 0.4983, 0.7649, 0.8299], ["Zr", 0.9863, 0.6942, 0.2569], ["Pr", 0.862, 0.2997, 0.0519], ["O", 0.9726, 0.5846, 0.4043], ["O", 0.9587, 0.6019, 0.9583], ["Pr", 0.1157, 0.4664, 0.4846], ["Pr", 0.1088, 0.2334, 0.2238], ["Pr", 0.5619, 0.1069, 0.0168], ["O", 0.9533, 0.7282, 0.7111], ["Zr", 0.0436, 0.9678, 0.6863], ["O", 0.1967, 0.9387, 0.0105], ["Pr", 0.3849, 0.1868, 0.3617], ["Pr", 0.0888, 0.3386, 0.7801], ["O", 0.2154, 0.0823, 0.2833], ["Pr", 0.62, 0.8236, 0.9978], ["O", 0.9988, 0.3428, 0.35], ["N", 0.8777, 0.9713, 0.643], ["Pr", 0.8866, 0.535, 0.7852], ["O", 0.8962, 0.7702, 0.1219], ["O", 0.5358, 0.3369, 0.3538], ["O", 0.3169, 0.5446, 0.0638], ["O", 0.5159, 0.5169, 0.8106], ["Zr", 0.8014, 0.6226, 0.0491], ["Pr", 0.5249, 0.947, 0.2761], ["O", 0.2586, 0.4196, 0.8639], ["O", 0.3015, 0.3441, 0.2393], ["N", 0.719, 0.5275, 0.6704], ["O", 0.7462, 0.4587, 0.9976], ["O", 0.2944, 0.6128, 0.6761], ["Pr", 0.0807, 0.0887, 0.9564], ["O", 0.4795, 0.0665, 0.8395], ["Pr", 0.7064, 0.9432, 0.5187], ["Pr", 0.6378, 0.3699, 0.8426], ["N", 0.1227, 0.6677, 0.1653], ["N", 0.434, 0.9148, 0.056], ["O", 0.0739, 0.3303, 0.0428], ["O", 0.721, 0.2046, 0.9447], ["N", 0.7481, 0.6975, 0.8783], ["O", 0.7112, 0.7799, 0.6506], ["O", 0.8793, 0.5444, 0.1937], ["O", 0.7345, 0.9477, 0.8743], ["O", 0.49, 0.5255, 0.5142], ["Pr", 0.3939, 0.6933, 0.5245], ["O", 0.7354, 0.5429, 0.412], ["Pr", 0.1207, 0.5262, 0.0239], ["Pr", 0.9133, 0.1741, 0.5199], ["O", 0.4747, 0.5545, 0.2581], ["Pr", 0.8492, 0.683, 0.5288], ["N", 0.2921, 0.3305, 0.49], ["Pr", 0.4945, 0.1323, 0.6496], ["O", 0.0826, 0.0636, 0.5181], ["O", 0.5298, 0.809, 0.4237], ["O", 0.4422, 0.1101, 0.1848], ["Pr", 0.0545, 0.7926, 0.987], ["O", 0.3218, 0.074, 0.5236], ["O", 0.0747, 0.2947, 0.5835], ["Zr", 0.3825, 0.4519, 0.372], ["O", 0.5544, 0.0892, 0.4182], ["O", 0.3166, 0.2261, 0.7149], ["N", 0.1844, 0.7009, 0.873], ["Zr", 0.299, 0.0044, 0.1393], ["N", 0.9806, 0.9273, 0.8568], ["N", 0.2822, 0.5895, 0.3968], ["Pr", 0.316, 0.681, 0.2107], ["N", 0.0583, 0.5198, 0.6779], ["N", 0.7994, 0.0877, 0.3789], ["Pr", 0.5986, 0.436, 0.1577], ["O", 0.899, 0.3293, 0.8344], ["O", 0.963, 0.1209, 0.1206], ["Zr", 0.6452, 0.4303, 0.5428], ["O", 0.6929, 0.1116, 0.6458], ["O", 0.5184, 0.3167, 0.0115], ["Zr", 0.8543, 0.4324, 0.3381], ["O", 0.3225, 0.8832, 0.2763]]}, "run_times": ["r²SCAN and HSE06 on the channel's crystal in our DFT code (4 atoms): 11 s on 16 vCPUs (Intel Xeon).", "melt, quench and vibrations of the glass with PET-MAD, 6 runs (97 atoms): 1,571 to 1,630 s each on 4 vCPUs (AMD EPYC).", "r²SCAN relaxation of the glass in our DFT code, 6 runs (97 atoms): 340 to 2,204 s each on 16 vCPUs (AMD EPYC, Intel Xeon).", "levels of the glass in our DFT code, once with HSE06 and twice with dielectric-dependent PBE0, 6 runs (97 atoms): 282 to 773 s each on 16 vCPUs (AMD EPYC, Intel Xeon).", "melt and quench of the insulator on the channel with PET-MAD, 10 runs (273 atoms): 1,049 to 1,931 s each on 16 vCPUs (AMD EPYC).", "r²SCAN relaxation of the stack in our DFT code, 10 runs (363 atoms): 423 to 1,764 s each on 16 vCPUs (AMD EPYC, Intel Xeon)."]}